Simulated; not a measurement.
{"material": "amorphous W₅₀B₃₈Nb₁₂", "nominal_atomic_percent": {"B": 38.0, "Nb": 12.0, "W": 50.0}, "how_its_cells_were_made": "The learned potential PET-MAD-S 1.6 cooled 6 melts of about 100 atoms (starting temperature 4500 K) at 120 K/ps, with its pressure corrected to DFT's, to 45% of their starting temperature, and then to 300 K in a few ps. VASP, in r²SCAN at one k-point, without spin, then relaxed each glass's atoms and volume at 0 K. So fast a quench leaves more disorder than a real glass has, and the composition may really crystallise or unmix.", "cell": "Number 1 of 6. One cell's values scatter about the glass's.", "atoms_in_the_cell": {"B": 38, "Nb": 12, "W": 50}, "structure": {"method": "A learned potential's quench, relaxed in r²SCAN by VASP.", "cubic_cell_side_angstrom": 10.801, "positions_angstrom": {"B": [[9.86, 9.0, 2.34], [10.79, 5.07, 5.21], [2.8, 10.72, 8.89], [8.07, 2.33, 3.17], [2.78, 10.05, 4.02], [0.28, 5.5, 2.07], [5.01, 0.52, 6.92], [10.61, 1.6, 1.38], [9.07, 9.32, 8.47], [1.32, 1.72, 2.12], [2.08, 7.31, 10.3], [3.5, 3.9, 7.52], [8.37, 2.51, 4.83], [5.62, 6.96, 6.48], [10.21, 8.33, 5.58], [9.62, 3.94, 10.22], [9.31, 1.44, 7.84], [6.51, 3.43, 7.15], [7.83, 4.56, 10.5], [4.11, 1.97, 0.13], [5.2, 8.63, 0.25], [7.61, 4.81, 7.32], [0.12, 5.3, 7.38], [6.25, 9.52, 3.88], [4.2, 7.15, 7.52], [7.1, 3.84, 2.83], [6.74, 9.08, 10.19], [8.85, 7.65, 1.9], [0.53, 9.4, 6.48], [7.19, 4.84, 1.3], [7.08, 1.56, 10.55], [2.15, 9.38, 2.41], [3.31, 3.58, 4.33], [4.3, 2.26, 3.65], [4.34, 4.96, 0.73], [7.61, 10.66, 0.28], [7.19, 7.25, 5.78], [0.76, 8.47, 10.04]], "Nb": [[9.46, 3.57, 6.45], [6.93, 6.72, 10.71], [7.34, 7.78, 8.12], [0.38, 10.56, 8.7], [4.28, 6.72, 9.87], [3.14, 3.19, 1.84], [9.21, 8.76, 10.61], [6.78, 4.74, 5.22], [6.06, 1.59, 2.13], [2.34, 8.49, 8.12], [3.85, 5.53, 5.64], [1.3, 6.94, 5.79]], "W": [[3.25, 0.6, 2.0], [9.36, 4.33, 3.59], [1.83, 1.48, 10.52], [0.09, 1.12, 6.22], [4.87, 0.36, 4.63], [8.33, 8.59, 4.21], [9.56, 1.25, 10.27], [3.94, 8.54, 5.61], [9.33, 5.72, 0.95], [9.0, 0.23, 2.08], [4.98, 4.58, 3.12], [7.02, 9.04, 1.76], [10.37, 6.94, 3.65], [4.9, 9.58, 8.49], [7.53, 6.22, 2.94], [2.3, 5.7, 8.06], [0.48, 5.75, 9.93], [8.52, 2.95, 1.15], [4.51, 9.3, 2.51], [1.59, 3.76, 6.12], [3.12, 3.83, 9.85], [5.81, 3.57, 0.06], [4.91, 6.89, 1.74], [9.1, 6.32, 6.03], [9.07, 10.05, 6.49], [5.67, 7.35, 4.19], [7.71, 0.43, 4.26], [1.61, 4.8, 3.61], [10.4, 1.95, 3.61], [7.22, 1.48, 6.52], [6.35, 9.45, 6.2], [10.43, 7.75, 7.93], [2.87, 9.36, 10.69], [5.32, 0.09, 10.8], [0.45, 9.75, 4.09], [2.45, 5.76, 1.2], [7.87, 3.0, 8.89], [5.37, 5.08, 7.99], [2.54, 1.86, 7.72], [4.65, 2.72, 5.98], [8.94, 5.58, 8.81], [0.26, 3.11, 8.69], [0.51, 3.63, 0.91], [2.75, 7.4, 3.39], [2.47, 10.51, 6.32], [2.18, 1.64, 4.34], [0.71, 7.72, 1.43], [5.25, 1.96, 8.74], [7.49, 0.0, 8.8], [0.61, 10.31, 1.02]]}}, "density": {"method": "The volume that VASP's r²SCAN gave after the learned potential's quench.", "known_error": "Against 31 measured amorphous metals it was 3% high on average, and its root-mean-square error in a change was 9%.", "g_per_cm3": 14.1}, "resistivity": {"method": "Calculated by the Kubo–Greenwood formula, in r²SCAN without spin, by our plane-wave PAW DFT code, at 500 eV on a shifted 3×3×3 mesh. The formula's delta function is broadened to a half-width of 0.1 eV at 1/e of its height. The conductivity is averaged over the axes. The structure is VASP's relaxed one, with no thermal motion, so the temperature enters only by the Fermi function. Spin–orbit coupling, localisation beyond the cell, and a real sample's impurities, voids and surfaces are left out.", "known_error": "It narrowly missed our bar on 93 measured amorphous metals with under 40% of Mn, Fe and Co. It was about 10% low on average, and the root-mean-square error of the logarithm was 26% (32% among films), against 53% for one constant. By a split made afterwards, the 71 that are based on transition metals give 21% against 28%, with 83% of clearly different pairs in the right order, where our bar is 85%. All ten that measure over 300 µΩ cm came out at 0.4 to 0.7 of that. Only one of the 93 held nitrogen, and none was a boride or phosphide of an early transition metal.", "at_300_k_microohm_cm": 161.0, "at_other_broadenings_microohm_cm": {"0.05 eV": 175.0, "0.2 eV": 159.0, "0.4 eV": 153.0}, "notes_on_the_results": {"cautions": ["Among the checked alloys that were calculated at 100 to 200 µΩ cm, one constant did as well as this method (22%), so a small difference from another such alloy may not be real."]}}, "density_of_states": {"method": "Our sums over the same levels, in r²SCAN without spin, by our plane-wave PAW DFT code, each broadened by exp(−x²/s²) with s = 0.15 eV, and counting both spins.", "known_error": "It wasn't checked against measurements. A measured Sommerfeld coefficient is larger than the bare one, by the electrons' coupling to vibrations and spins.", "at_the_fermi_level_per_ev_and_atom": 0.4}, "run_times": ["r²SCAN ground state and Kubo–Greenwood sums in our DFT code (100 atoms): 127 s on 16 vCPUs (AMD EPYC)."]}